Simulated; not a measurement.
{"formula": "AgPb2Br5", "space_group": "C2/c", "property": "dielectric response", "method": {"name": "r²SCAN perturbation theory for the field, and r²SCAN+rVV10 finite displacements for the vibrations, at 0 K", "program": "dft", "known_error": "In our tests of r²SCAN on salts of Pb or Bi, without spin–orbit coupling, the static permittivity was typically 17% from the measured one and up to 68% (12 crystals), and no electronic permittivity under 10 was compared with a measurement."}, "notes": ["The indices and the reflectance, at normal incidence, hold well below the gap and above the vibrations, and the polarisability is by Clausius and Mossotti's relation. A single permittivity is a mean over directions, and the single index and the reflectance follow from the mean electronic permittivity. The principal indices are listed lowest first, and the birefringence is their spread.", "Tensors have x along a and y in the plane of a and b, and a Born tensor is that of the atom at its site's listed position, with a row for each direction of the field. An element's sites are numbered in the structure's order.", "The listed frequencies are harmonic, at Γ and transverse, with each degenerate set given once. Stability away from Γ wasn't calculated.", "The remaining notes are on the crystal's structure and ground state.", "r²SCAN+rVV10 puts Cu's and Ag's filled d levels too high, so such a compound's gap is typically 1 to 2 eV too narrow, and can close.", "With spin–orbit coupling a gap in r²SCAN+rVV10 is usually too narrow, so it needn't be nearer the real one than the gap without."], "values": {"static_permittivity": 40.2, "electronic_permittivity": 5.63, "ionic_permittivity": 34.6, "refractive_index": 2.37, "principal_refractive_indices": [2.32, 2.379, 2.416], "birefringence": 0.095, "reflectance_below_the_gap": 0.166, "electronic_polarisability_Å3_per_formula_unit": 33.5, "static_permittivity_tensor": [[60.6, 0, 9.2], [0, 23.8, 0], [9.2, 0, 36.2]], "electronic_permittivity_tensor": [[5.73, 0, -0.09], [0, 5.38, 0], [-0.09, 0, 5.76]], "born_charges_e": [{"site": "Ag", "mean": 1.47, "tensor": [[1.41, -0.09, 0.01], [-0.13, 1.5, 0.03], [0.04, -0.03, 1.49]]}, {"site": "Pb", "mean": 3.87, "tensor": [[3.93, 0.1, -0.12], [0.09, 3.59, 0.36], [-0.14, -0.15, 4.08]]}, {"site": "Br1", "mean": -2.0, "tensor": [[-1.74, 0, -0.46], [0, -1.71, 0], [-0.38, 0, -2.56]]}, {"site": "Br2", "mean": -1.8, "tensor": [[-1.6, -0.06, 0.16], [-0.03, -2.0, -0.87], [0.18, -1.02, -1.8]]}, {"site": "Br3", "mean": -1.8, "tensor": [[-2.17, -0.28, 0.18], [-0.3, -1.49, -0.41], [0.13, -0.39, -1.75]]}], "infrared_active_frequencies_cm-1": [26, 27, 32, 36, 44, 44, 47, 49, 58, 61, 77, 78, 85, 87, 88, 90, 104, 106, 111, 114, 130, 132, 137, 139], "permittivity_that_each_adds": [0.04, 8.81, 0.18, 3.29, 0.57, 6.92, 3.5, 0.05, 4.36, 4.52, 0.41, 0.01, 0.65, 0.2, 0.03, 0.41, 0.1, 0.0, 0.04, 0.2, 0.01, 0.03, 0.16, 0.05], "other_optical_frequencies_cm-1": [30, 34, 36, 49, 54, 60, 66, 71, 71, 83, 87, 89, 91, 93, 104, 106, 115, 123, 124, 132, 139], "highest_polar_longitudinal_frequency_cm-1": 155}, "structure": {"cell": {"a": 16.569, "b": 7.035, "c": 7.978, "beta": 96.23}, "sites": [["Ag", "4c", 0.25, 0.25, 0], ["Pb", "8f", 0.1041, 0.231, 0.566], ["Br", "4e", 0, 0.0761, 0.25], ["Br", "8f", 0.0873, 0.3811, 0.9235], ["Br", "8f", 0.2212, 0.0876, 0.3176]], "relaxed_in": "r²SCAN+rVV10", "starting_structure": "a measured one from the Crystallography Open Database"}, "ground_state": {"method": "r²SCAN+rVV10", "program": "dft", "energy_above_hull_meV_per_atom": 0, "magnetic_order": "none"}, "notes_on_the_results": {"notes": ["Of the 34.6 that the ions add to the mean permittivity, 8.81 comes from the vibration at 27 cm⁻¹ (kinetic energy 59% Pb, 28% Br and 13% Ag), 6.92 from that at 44 cm⁻¹ (46% Br, 28% Pb and 25% Ag) and 4.52 from that at 61 cm⁻¹ (43% Br, 28% Pb and 28% Ag). The polar vibrations' mean frequency, weighted by what each adds and taken over inverse squares, is 39 cm⁻¹.", "The lowest optical vibration's kinetic energy is 68% Ag and 22% Br, and the highest one's 76% Br and 23% Ag.", "The structure's symmetry forbids piezoelectricity."]}, "run_times": {"this_property": ["r²SCAN+rVV10 finite-difference Γ-point phonons with their ground state (16 atoms, 36 k-points): 2.1 min on 16 vCPUs (AMD EPYC).", "r²SCAN DFPT permittivity and Born charges with their ground state (16 atoms, 36 k-points, further k-points of its own for the field's response): 25 s on 16 vCPUs (AMD EPYC).", "Together these used 40 vCPU-minutes."]}}